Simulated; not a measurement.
{"formula": "Si", "space_group": "Cmcm", "property": "lattice thermal conductivity", "of": {"temperature_K": 600}, "method": {"name": "the phonons' Boltzmann equation with three-phonon, four-phonon and isotope scattering, and wave-like tunnelling between branches, on forces from r²SCAN", "program": "The DFT code, phono3py 4.13 and FourPhonon 1.3, with our own scripts for the force constants", "known_error": "In our test of r²SCAN near 300 K on 44 crystals that are bonded in three dimensions, it lay typically 13% above single crystals' measured values and 50% above polycrystals', and one in ten was off by a factor of 2."}, "notes": ["The conductivity is a mean over directions, for the perfect lattice as it is at 0 K, whether or not that survives to this temperature.", "The force constants were fitted to the forces in 118 randomly displaced supercells.", "The strongest bonds set the cubic forces' share, which says little of a loosely held atom.", "The carriers' medians are weighted by the heat that each mode carries, and that of the free path needn't be the product of the other two. These medians follow whichever modes still carry the heat, so more scattering can raise them.", "The carriers' speed along a direction is only its part that way, and the figures that name no direction are of the mean.", "Branches are counted from the lowest at each wavevector.", "The phonons' mesh has 750 wavevectors, and a listed mode's share of the heat is that of all its equivalent wavevectors together. The modes nearest Γ also stand for the longer waves that the mesh misses, so their shares, and those of the lowest frequencies, depend on the mesh.", "Tunnelling between branches is in the conductivity, and is left out of the shares of the heat and of the medians.", "The grains' walls are taken to scatter every phonon. The values by axis within one grain have the bulk crystal's tunnelling.", "Wavevectors q are in the reciprocal axes of the conventional cell."], "caution": "The crystal's structure or ground state is in some doubt; see the notes after the results.", "values": {"conductivity_W_per_m_K": 27, "conductivity_by_axis_W_per_m_K": {"a": 39, "b": 28, "c": 15}, "isotopically_pure_conductivity_W_per_m_K": 28, "conductivity_in_100_nm_grains_W_per_m_K": 13, "conductivity_by_axis_within_one_100_nm_grain_W_per_m_K": {"a": 20, "b": 13, "c": 6.1}, "frequency_below_which_heat_is_carried_in_100_nm_grains_cm-1": {"50%": 128, "90%": 249}, "percent_of_heat_by_the_lowest_three_branches_in_100_nm_grains": 39, "lattice_thermal_diffusivity_mm2_per_s": 15, "isochoric_heat_capacity_MJ_per_m3_K": 1.8, "heat_carriers": {"median_free_path_nm": 120, "median_speed_km_per_s": 4.4, "median_lifetime_ps": 26, "percent_of_heat_capacity_that_carries_half_the_heat": 1.3}, "heat_carriers_along_the_best_direction": {"median_speed_km_per_s": 3.7, "median_lifetime_ps": 23, "percent_of_heat_capacity_that_carries_half_the_heat": 1.2}, "heat_carriers_along_the_worst_direction": {"median_speed_km_per_s": 3.3, "median_lifetime_ps": 41, "percent_of_heat_capacity_that_carries_half_the_heat": 0.26}, "frequency_below_which_heat_is_carried_cm-1": {"50%": 90, "90%": 196}, "percent_of_heat_by_frequency_cm-1": {"0 to 50": 19, "50 to 75": 20, "75 to 100": 17, "100 to 125": 13, "125 to 150": 11, "150 to 175": 7, "175 to 200": 4, "200 to 225": 3, "225 to 250": 2, "over 250": 5}, "percent_of_heat_by_branch": {"1": 19, "2": 23, "3": 16, "4": 9, "5": 8, "6": 4, "7 to 36": 21}, "modes_that_carry_the_most_heat": [{"branch": 3, "at": "q = (1/15, 0, 0)", "equivalent_wavevectors": 2, "frequency_cm-1": 51, "speed_km_per_s": 8.5, "lifetime_ps": 98, "percent_of_heat": 2.1}, {"branch": 2, "at": "q = (1/15, 0, 0)", "equivalent_wavevectors": 2, "frequency_cm-1": 29, "speed_km_per_s": 4.9, "lifetime_ps": 290, "percent_of_heat": 2.1}, {"branch": 3, "at": "q = (0, 0, 1/5)", "equivalent_wavevectors": 2, "frequency_cm-1": 44, "speed_km_per_s": 8.2, "lifetime_ps": 110, "percent_of_heat": 2.0}, {"branch": 2, "at": "q = (0, 1/5, 0)", "equivalent_wavevectors": 2, "frequency_cm-1": 30, "speed_km_per_s": 4.6, "lifetime_ps": 230, "percent_of_heat": 1.6}, {"branch": 4, "at": "q = (1/15, 1/5, 1/5)", "equivalent_wavevectors": 8, "frequency_cm-1": 82, "speed_km_per_s": 7.9, "lifetime_ps": 28, "percent_of_heat": 1.6}, {"branch": 3, "at": "q = (1/15, 1/5, 0)", "equivalent_wavevectors": 4, "frequency_cm-1": 75, "speed_km_per_s": 8.6, "lifetime_ps": 41, "percent_of_heat": 1.6}, {"branch": 2, "at": "q = (1/15, 1/5, 1/5)", "equivalent_wavevectors": 8, "frequency_cm-1": 53, "speed_km_per_s": 5.1, "lifetime_ps": 67, "percent_of_heat": 1.6}, {"branch": 1, "at": "q = (1/15, 1/5, 1/5)", "equivalent_wavevectors": 8, "frequency_cm-1": 47, "speed_km_per_s": 4.6, "lifetime_ps": 80, "percent_of_heat": 1.6}], "heat_capacity_weighted_anharmonic_linewidth_percent_of_frequency": 0.81, "cubic_forces_at_classical_thermal_displacements_percent_of_harmonic": 21, "four_phonon_percent_of_heat_carrying_phonons_scattering": 13, "tunnelling_percent_of_conductivity": 1}, "structure": {"cell": {"a": 3.83, "b": 10.719, "c": 12.685}, "sites": [["Si", "8f", 0, 0.0287, 0.0906], ["Si", "8f", 0, 0.2427, 0.0549], ["Si", "8f", 0, 0.4287, 0.1573]], "relaxed_in": "r²SCAN", "starting_structure": "a calculated one from the Materials Project"}, "ground_state": {"method": "r²SCAN", "program": "dft", "energy_above_hull_meV_per_atom": 110, "magnetic_order": "none"}, "notes_on_the_results": {"notes": ["The conductivity would be 17% higher without four-phonon scattering, and 2% lower in the relaxation-time approximation.", "Our own correction for the longest sound waves, which phono3py's mesh samples poorly, gives 11% of the conductivity.", "By the fitted force constants, the lowest optical mode at Γ is 59 cm⁻¹, moving the atoms mostly along b; and the lowest mode of the waves that double the cell, at q = (0, 0, 1/2), is 46 cm⁻¹, moving the atoms mostly along b.", "A separate calculation of its harmonic spectrum, by frozen waves, found no imaginary mode at its own wavevectors.", "The remaining notes are on the crystal's structure and ground state.", "Another structure of this formula, a measured one (COD 4104917) in space group Fd-3m, lies 110 meV per atom below the crystal.", "At its size, the gap in r²SCAN is typically 20 to 40% too narrow, by our tests, and can be under half the real one."]}, "run_times": {"this_property": ["Drawing of randomly displaced supercells: 1 s on 4 vCPUs (Intel Xeon).", "r²SCAN single point, 120 runs: from 6 s (60 atoms, 6 k-points) to 18 s (60 atoms, 16 k-points) on 16 vCPUs, summing to 19 min.", "r²SCAN single point, 2 runs (48 atoms, 5 k-points): 12 to 13 s each on 4 vCPUs (AMD EPYC).", "phono3py and FourPhonon, phonon Boltzmann transport with three-phonon scattering and randomly sampled four-phonon processes, after a fit of force constants to given forces (12 atoms, 750 three-phonon q-points): 4.2 min on 16 vCPUs (AMD EPYC).", "Together these used 6.2 vCPU-hours."]}}